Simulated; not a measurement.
{"formula": "MgZn3O4", "space_group": "Pmn2_1", "property": "point defect", "of": {"defect": "interstitial O"}, "method": {"name": "HSE06 supercell at one k-point, with the atoms held where r²SCAN left them after a search in PBEsol, and corrected for its size", "program": "VASP 6.6.1, with our DFT code for the band gap and the permittivities, and pydefect 0.10.1 for the correction", "known_error": "This sort of defect wasn't checked systematically, but donors' levels deeper than 0.1 eV were 0.3 eV from measured ones on average, and anion vacancies' 0.5 eV."}, "notes": ["Charges from +2 to −2 were calculated, in a supercell of 64 atoms whose images lie 10.0 Å apart. There, at one mean-value k-point, away from Γ, VASP relaxed 18 defect structures with PBEsol, and then, with r²SCAN, the best at each charge that the defect held. A relaxation stops, often at its first step in the second functional, once it is predicted to gain under 4 meV more in the first or 8 meV in the second, and that gain is counted. One that runs out of steps may have up to 50 meV left. The size correction (after Kumagai and Oba) uses a static permittivity of 7.6 to 8.5 by axis.", "Each charge's spin was chosen in PBEsol, at a k-point that splits degenerate levels, so a higher one may be the true one. Only its likeliest places were calculated, so a lower one may have been missed. Only the nearest neighbours are listed, so longer bonds may be left out.", "The remaining notes are on the crystal's structure and ground state.", "The gap of an oxide of Zn, Cd, In or tetravalent Sn in r²SCAN is often half the real one."], "caution": "Some of these results are doubtful; see the notes after them.", "structure": {"cell": {"a": 6.486, "b": 5.617, "c": 5.187}, "sites": [["Mg", "2a", 0, 0.1659, 0], ["Zn", "2a", 0, 0.8307, 0.4997], ["Zn", "4b", 0.2499, 0.3342, 0.5], ["O", "2a", 0, 0.1657, 0.6195], ["O", "2a", 0, 0.8339, 0.1175], ["O", "4b", 0.2487, 0.3326, 0.1178]], "relaxed_in": "r²SCAN", "starting_structure": "a calculated one from the Alexandria database"}, "values": {"host_band_gap_eV": 3.2, "stable_charges": [1, 0, -2], "transition_levels": [{"charges": "+1/0", "above_valence_band_eV": 0.59, "below_conduction_band_eV": 2.61}, {"charges": "0/-2", "above_valence_band_eV": 3.05, "below_conduction_band_eV": 0.15}]}, "ground_state": {"method": "r²SCAN", "program": "our DFT code", "energy_above_hull_meV_per_atom": 24, "magnetic_order": "none"}, "notes_on_the_results": {"notes": ["VASP then ran HSE06 on four of the defect's structures and on the perfect cell, with the atoms held. Those are the states that were stable in r²SCAN or might become so, and the hybrid hasn't tested any other charge. The valence-band top is the perfect cell's highest level, moved by r²SCAN's step from its k-point to the true top, and the gap of 3.2 eV is HSE06's by our DFT code.", "As the Fermi level rises through the gap, the defect's charge goes from +1 to 0, then −2. (+1/0) lies 0.59 eV above the valence-band top and 2.61 eV below the conduction-band bottom. (0/−2) lies 3.05 eV above the valence-band top and 0.15 eV below the conduction-band bottom. It takes more than one electron at once (negative U), and there the charge −1 lies 0.44 eV higher.", "Counting from the valence-band top, the study from r²SCAN's energies, in the same gap, has (+1/0) at 0.85 eV; (0/−2) at 2.91 eV.", "At a charge of −2, it has 1 Mg at 1.97 Å and 5 Zn at 2.01 to 2.26 Å. At a charge of 0, it has 1 O at 1.49 Å, and one O atom has moved 0.8 Å away from it. At a charge of +1, with one unpaired electron and 75% of the atoms' spin on two O, it has 1 O at 1.38 Å.", "At a charge of +1, HSE06 leaves a force of 1.9 eV/Å, net of any in the perfect cell, on an atom, so that state might gain up to some tenths of an eV by relaxing.", "That near the conduction-band bottom, and at so high a charge, (0/−2) may not lie in the gap at all, given the error of the correction for the cell's size.", "HSE06 often makes so wide a gap too narrow, by a few tenths of an eV or, in the widest, by over 2 eV, so levels may lie further from one edge or both than is given, and one just inside the true gap may be missed."]}, "run_times": {"this_property": ["Our DFT code, r²SCAN single point (16 atoms, 48 k-points): 11 s on 4 vCPUs (AMD EPYC).", "Our DFT code, HSE06 single point with band energies (16 atoms, 54 k-points, bands at 1 k-point): 48 s on 16 vCPUs (AMD EPYC).", "Our DFT code, r²SCAN single point with band energies (16 atoms, 108 k-points, bands at 4 k-points): 14 s on 4 vCPUs (AMD EPYC).", "Our DFT code, r²SCAN DFPT Γ-point phonons, permittivity and Born charges with their ground state (16 atoms, 96 k-points, further k-points of its own for the field's response): 77 s on 16 vCPUs (AMD EPYC).", "pydefect, finite-size charge corrections, 19 runs: 2 to 3 s each on 4 vCPUs (AMD EPYC), summing to 43 s.", "Its runs, timed or not, include those on the perfect crystal, and the semilocal search for the defect's structures."]}}